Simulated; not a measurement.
{"formula": "RbSiHSe3", "space_group": "C2/m", "property": "band gap", "method": {"name": "HSE06, without phonons or spin–orbit coupling, but for the values that name the coupling", "program": "dft", "known_error": "In our tests on 150 semiconductors to which it gave 1 to 4 eV, HSE06 missed the measured gap by 0.3 eV on average, and was up to about 1 eV too narrow in ionic ones."}, "notes": ["Coordinates of k are in the reciprocal axes of the conventional cell."], "structure": {"cell": {"a": 13.211, "b": 7.435, "c": 6.578, "beta": 110.47}, "sites": [["Rb", "4i", 0.1484, 0, 0.7606], ["Si", "4i", 0.4353, 0, 0.6478], ["H", "4g", 0, 0.2439, 0], ["Se", "4i", 0.3795, 0, 0.274], ["Se", "8j", 0.1157, 0.241, 0.2418]], "relaxed_in": "r²SCAN+rVV10", "starting_structure": "a calculated one from the Alexandria database"}, "values": {"band_gap_eV": 2.73, "gap_type": "direct", "valence_top_at": "zone-boundary point k = (0, 0, 0.5)", "conduction_bottom_at": "zone-boundary point k = (0, 0, 0.5)", "least_direct_gap_eV": 2.73, "band_gap_with_spin_orbit_eV": 2.68}, "ground_state": {"method": "r²SCAN+rVV10", "program": "dft", "energy_above_hull_meV_per_atom": 20, "band_gap_eV": 2.18, "magnetic_order": "none"}, "notes_on_the_results": {"notes": ["The valence bands are as high at the zone-boundary point k = (1, 0, 0), to within 0.01 eV.", "The gap with spin–orbit coupling is HSE06's, less the 0.05 eV that the coupling takes from the gap in r²SCAN on this structure."]}, "run_times": {"this_property": ["HSE06 single point with band energies (12 atoms, 32 k-points, bands at 2 k-points): 20 s on 16 vCPUs (Intel Xeon).", "r²SCAN single point, 2 runs (12 atoms): 11 s (32 k-points) and 22 s (135 k-points) on 4 vCPUs (Intel Xeon).", "r²SCAN single point with band energies (12 atoms, 32 k-points, bands at 93 k-points): 13 s on 16 vCPUs (Intel Xeon).", "r²SCAN single point with band energies (12 atoms, 32 k-points, bands at 23 k-points): 15 s on 4 vCPUs (Intel Xeon).", "r²SCAN+SOC single point with band energies (12 atoms, 32 k-points, with a search for the band edges over many further k-points): 34 s on 16 vCPUs (Intel Xeon).", "Together these used 21 vCPU-minutes.", "Of these, the runs added for a study of the band edges with spin–orbit coupling (methods run: r²SCAN, r²SCAN+SOC) used 16 vCPU-minutes.", "A calculation may also rest on runs that weren't added for it."]}}